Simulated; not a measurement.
{"fragment": "CHCHCHCHC", "formula": "C5H4", "face": "γ-TiAl(110)", "about": "Part of a network of reactions for the thermal atomic layer deposition of TiAl on itself. The slab was cut from the crystal at rev-vdW-DF2's lattice (a = 2.808, c = 4.064 Å), and is 8.4 Å thick, with its lowest 57% of atoms held and Al outermost. Its indices are those of the usual four-atom cell, whose a is √2 times that one. In rev-vdW-DF2 it had the lowest surface energy, by only 1 to 3%, of 8 endings of 5 low-index faces that aren't polar, each in its smallest cell, at chemical potentials midway between those of the film's equilibria with its two neighbouring solids. In rev-vdW-DF2's tests of this slab with Cl, CO and an adatom, a finer k-mesh than the energies' moved an energy of adsorption by up to 0.02 eV (1.3%), a wider cell (where the site was the same) by 0.02 eV (1.4%), and more held layers by 0.09 eV (6.0%), where the percentages are of those energies' mean size. The film is taken to be this form of the crystal, though it may grow in another, or be amorphous. The clean slab has no moment in rev-vdW-DF2, but r²SCAN+rVV10 has a magnetic state that is 5 meV an atom lower, which isn't used.", "method": "Plane-wave PAW DFT. rev-vdW-DF2 made the structures and vibrations, from starts that learned potentials proposed, and r²SCAN+rVV10, optB88-vdW and RPBE are single points on those structures. optB88-vdW is close kin to rev-vdW-DF2, so their agreement shows little, and RPBE has no dispersion, so it binds large fragments too weakly. A star marks what is adsorbed. Each fragment is alone in its cell on a clean face, where a film that grows is crowded and rough. Energies are electronic, with no zero-point energy unless they say so. The slab is Al48Ti36, with its lowest 48 atoms held, in a cell of 1.37 nm² by 25 Å, with a dipole correction. Its k-mesh is 2×2 shifted for structures and 3×3 for energies, which are extrapolated from a Gaussian smearing of 0.2 eV. Each energy had a search for lower electronic states. rev-vdW-DF2's also tested for a magnet, and the other methods have spin only where it found one. Free molecules and solids were relaxed in rev-vdW-DF2 too, in cells and meshes of their own, and each method has one cutoff for them and the slab. Atoms count as bonded within 1.22 times the sum of their covalent radii plus 0.1 Å, and hollows of different stacking aren't told apart. Wavenumbers are with the slab held still, so by the reduced mass the stretch of a bond to one of its atoms is too low, by up to about half where that atom is much the lighter.", "search": "The learned potential PET-MAD relaxed 112 starts, which were made by docking it at random sites. It then tried 96 changes to the lowest. Another learned potential relaxed 144 more starts. DFT relaxed 2 of the proposed structures.", "known_errors": ["Against 9 binding energies of H, O and small molecules on Ru, Rh and Ir, derived from measurements, the mean absolute error was 0.33 eV (29% of the mean size) in rev-vdW-DF2, 0.49 (43%) in r²SCAN+rVV10, 0.33 (29%) in optB88-vdW and 0.29 (25%) in RPBE. In rev-vdW-DF2, all of them were too strong. RPBE's error is mostly that of NH₃ and two alkanes, which it binds too weakly or not at all. In rev-vdW-DF2, 7 differences between them of over 0.2 eV (0.61 on average) were 25% off, and 100% had the right sign. So rev-vdW-DF2 missed our pass mark (0.2 eV and 25%, with differences under 50% off and 85% right in sign). Trends between faces are barely tested. No measured case had a halogen, a precursor or a large ligand, or was on Mo or a compound.", "A random 75 early fragments were searched again, about three times as hard and from another seed. In rev-vdW-DF2 that found a state over 0.1 eV lower (3% of a mean formation energy) in 6 of them, by at most 0.8 eV. The larger ones among them had had about 50 to 65 starts on PET-MAD, where later ones have 112."], "first_starts_that_became_something_else_on_PET-MAD": {"cyclo[CCHCHCHCH]*": 6, "cyclo[CCH(CHCH)CH]*": 4, "CHCHCHCC* + H*": 4, "cyclo[CCH(CCH)CH]* + H*": 2, "others": 2}, "formation_energy_eV": {"reaction": "5 CH4(g) → CHCHCHCHC* + 8 H2(g)", "rev-vdW-DF2": 4.76, "r²SCAN+rVV10": 5.46, "optB88-vdW": 4.73, "RPBE": 6.5, "range": "1.77 eV, 33% of their mean size (0.73 eV without RPBE)", "signs": "agree"}, "in_rev-vdW-DF2": {"bonded": "C to 2 Al and 2 Ti (×2); H to 1 Ti", "bonds_to_the_slab_Å": {"C1–Ti(s)": [2.08, 2.2], "C1–Al(s)": [2.09, 2.1], "C8–Al(s)": [2.19, 2.21], "C8–Ti(s)": [2.23, 2.29], "H9–Ti(s)": [1.9]}, "own_bonds_Å": {"C1–C2": 1.44, "C2–H3": 1.1, "C2–C4": 1.41, "C4–H5": 1.09, "C4–C6": 1.4, "C6–H7": 1.1, "C6–C8": 1.45, "C8–H9": 1.16}, "bader_charge_e": -3.26, "bader_charges_e": {"C1": -1.68, "C2": -0.14, "H3": 0.02, "C4": -0.03, "H5": 0.02, "C6": -0.09, "H7": 0.02, "C8": -1.3, "H9": -0.07}, "work_function_eV": {"clean": 4.29, "with_it": 4.03}, "d_band_centre_of_the_bonded_atoms_when_clean_eV": 1.13, "largest_move_of_a_slab_atom_Å": 0.14, "wavenumbers_cm-1": "54 135 168 274 280 356 408 468 481 562 674 719 815 823 913 954 1068 1190 1218 1330 1422 1436 1577 2252 2960 2995 3070", "poses_and_their_eV_above_it_on_the_structures_mesh": [["C to 2 Al and 2 Ti (×2); H to 1 Ti", 0.0], ["C to 2 Al and 2 Ti; C to 1 Al; C to 2 Al and 1 Ti; H to 1 Ti", 0.67]], "structure_Å": "C1 0.00 0.00 0.32; C2 -0.09 0.13 1.75; H3 -0.12 -0.79 2.35; C4 -0.11 1.34 2.47; H5 -0.17 1.27 3.56; C6 -0.07 2.62 1.92; H7 -0.08 3.46 2.64; C8 0.00 2.97 0.52; H9 0.01 4.12 0.59; Ti(s) 0.00 -1.30 -1.30; Ti(s) 0.01 1.53 -1.26; Al(s) 2.08 0.01 0.05; Al(s) -2.07 0.03 0.07; Ti(s) 0.02 4.28 -1.29; Al(s) 2.16 2.86 0.06; Al(s) -2.15 2.88 0.06"}, "run_times": ["a search for a fragment's poses with the learned potential PET-MAD (93 atoms): 1,518 s on 16 vCPUs (Intel Xeon).", "relaxations with a learned potential, and not DFT (93 atoms): 16 s on one shared H100.", "rev-vdW-DF2 relaxation of a slab, 3 runs (84 to 93 atoms): 24 to 132 s each on 16 vCPUs (AMD EPYC).", "rev-vdW-DF2 single point on a slab, with a search for lower electronic states, 3 runs (84 to 93 atoms): 22 to 260 s each on 16 vCPUs (AMD EPYC).", "r²SCAN+rVV10 single point on a slab, with a search for lower electronic states, 2 runs (84 to 93 atoms): 85 to 142 s each on 16 vCPUs (AMD EPYC).", "optB88-vdW single point on a slab, with a search for lower electronic states, 2 runs (84 to 93 atoms): 35 to 58 s each on 16 vCPUs (AMD EPYC).", "RPBE single point on a slab, with a search for lower electronic states, 2 runs (84 to 93 atoms): 26 to 51 s each on 16 vCPUs (AMD EPYC, Intel Xeon).", "rev-vdW-DF2 force constants of an adsorbate by finite differences in the DFT code, 2 runs (93 atoms): 1,234 to 1,427 s each on 16 vCPUs (Intel Xeon)."]}